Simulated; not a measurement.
{"formula": "BaUO4", "space_group": "Pbcm", "property": "dielectric response", "method": {"name": "r²SCAN perturbation theory, at 0 K", "program": "dft", "known_error": "In our tests against measurements, in r²SCAN, electronic permittivities under 5, in transition metals' compounds, were typically 10% off (4 crystals), and static ones under 20 were 4% off (85, mostly measured at room temperature), but no tested crystal had Pa or a heavier actinide."}, "notes": ["The indices and the reflectance, at normal incidence, hold well below the gap and above the vibrations, and the polarisability is by Clausius and Mossotti's relation. A single permittivity is a mean over directions, and the single index and the reflectance follow from the mean electronic permittivity. The principal indices are listed lowest first, and the birefringence is their spread.", "Tensors have x along a and y in the plane of a and b, and a Born tensor is that of the atom at its site's listed position, with a row for each direction of the field. An element's sites are numbered in the structure's order.", "The listed frequencies are harmonic, at Γ and transverse, with each degenerate set given once. Stability away from Γ wasn't calculated.", "The values leave out spin–orbit coupling.", "The remaining notes are on the crystal's structure and ground state.", "Where empty 5f levels set the gap, that in r²SCAN can be far narrower than a hybrid functional's, and we haven't tested it against measurement.", "With spin–orbit coupling a gap in r²SCAN is usually too narrow, so it needn't be nearer the real one than the gap without."], "structure": {"cell": {"a": 5.795, "b": 8.146, "c": 8.249}, "sites": [["Ba", "4d", 0.4798, 0.1963, 0.25], ["U", "4a", 0, 0, 0], ["O", "4c", 0.1497, 0.25, 0], ["O", "4d", 0.1205, 0.527, 0.25], ["O", "8e", 0.2944, 0.5756, 0.5697]], "relaxed_in": "r²SCAN", "starting_structure": "a calculated one from the Materials Project"}, "values": {"static_permittivity": 15.2, "electronic_permittivity": 4.39, "ionic_permittivity": 10.8, "refractive_index": 2.09, "principal_refractive_indices": [2.015, 2.123, 2.145], "birefringence": 0.131, "reflectance_below_the_gap": 0.125, "electronic_polarisability_Å3_per_formula_unit": 12.3, "static_permittivity_tensor": [[13.1, 0, 0], [0, 15.9, 0], [0, 0, 16.5]], "electronic_permittivity_tensor": [[4.06, 0, 0], [0, 4.51, 0], [0, 0, 4.6]], "born_charges_e": [{"site": "Ba", "mean": 2.92, "tensor": [[3.46, 0.44, 0], [0.02, 2.62, 0], [0, 0, 2.7]]}, {"site": "U", "mean": 6.05, "tensor": [[5.36, -0.18, 0.39], [0.55, 6.26, -0.09], [-0.26, 0.01, 6.54]]}, {"site": "O1", "mean": -2.54, "tensor": [[-1.6, 0, 0], [0, -4.79, 0.08], [0, 0.04, -1.24]]}, {"site": "O2", "mean": -2.56, "tensor": [[-1.48, -0.17, 0], [-0.2, -1.09, 0], [0, 0, -5.1]]}, {"site": "O3", "mean": -1.94, "tensor": [[-2.87, -0.64, -0.76], [-0.73, -1.5, -0.17], [-0.83, -0.24, -1.45]]}], "infrared_active_frequencies_cm-1": [62, 77, 87, 97, 98, 109, 112, 121, 145, 158, 176, 203, 218, 224, 247, 250, 253, 257, 286, 290, 296, 361, 376, 381, 404, 412, 441, 651, 703, 705], "permittivity_that_each_adds": [0.24, 0.07, 0.69, 0.55, 0.63, 0.0, 0.36, 1.24, 0.34, 0.0, 0.04, 0.15, 0.0, 0.24, 0.8, 0.79, 0.39, 0.75, 0.0, 0.01, 0.02, 0.22, 0.0, 0.14, 0.2, 1.21, 1.15, 0.08, 0.06, 0.4], "other_optical_frequencies_cm-1": [56, 70, 71, 73, 91, 100, 101, 105, 112, 120, 162, 162, 191, 194, 207, 230, 230, 232, 241, 243, 249, 263, 285, 298, 315, 344, 345, 356, 374, 375, 438, 492, 505, 506, 677, 716, 730, 743, 755], "highest_polar_longitudinal_frequency_cm-1": 812}, "ground_state": {"method": "r²SCAN", "program": "dft", "energy_above_hull_meV_per_atom": 0, "magnetic_order": "none"}, "notes_on_the_results": {"notes": ["Of the 10.8 that the ions add to the mean permittivity, 1.24 comes from the vibration at 121 cm⁻¹ (kinetic energy 57% Ba, 26% U and 17% O), 1.21 from that at 412 cm⁻¹ (97% O) and 1.15 from that at 441 cm⁻¹ (97% O). The lowest vibration that adds 0.1 or more is at 62 cm⁻¹ (50% Ba, 36% U and 13% O), and adds 0.24. The polar vibrations' mean frequency, weighted by what each adds and taken over inverse squares, is 149 cm⁻¹.", "The lowest optical vibration's kinetic energy is 58% O and 42% Ba, and the highest one's 100% O.", "The structure's symmetry forbids piezoelectricity."]}, "run_times": {"this_property": ["r²SCAN DFPT Γ-point phonons, permittivity and Born charges with their ground state (24 atoms, 48 k-points, 192-point k-mesh for the field's response in a reduced basis): 19 min on 16 vCPUs (Intel Xeon)."]}}